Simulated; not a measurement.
{"formula": "CaRhAs2", "space_group": "I4/mmm", "property": "Bader charges", "method": {"name": "r²SCAN, with Bader's analysis of the density", "program": "our DFT code", "known_error": "In our tests on over 100 crystals, our DFT code's and VASP's mean charges of an element differed by 0.01 e in the median, and by about 0.3 e at most, in perchlorates, where our DFT code's match a calculation with all the electrons."}, "notes": ["Sites are numbered by element in the order of the structure's list, and are given only where an element's atoms differ by 0.05 e or more.", "A Bader charge is not an oxidation state: in a salt it's usually smaller, and in an alloy it also counts how the atoms share the space.", "Our own script averages the atoms' charges, and gives any maximum of the density on a bond between two like atoms of a non-metal or metalloid to those atoms.", "Electrons between the atoms, as in an electride, count as an atom's unless the density has a maximum there."], "structure": {"cell": {"a": 4.008, "c": 19.992}, "sites": [["Ca", "4e", 0, 0, 0.1112], ["Rh", "4d", 0, 0.5, 0.25], ["As", "4c", 0, 0.5, 0], ["As", "4e", 0, 0, 0.3205]], "relaxed_in": "r²SCAN", "starting_structure": "a calculated one from the Alexandria database"}, "values": {"mean_charges_e": {"Ca": 1.4, "Rh": -0.32, "As": -0.54}, "charges_of_unlike_sites_e": {"As1": -0.71, "As2": -0.37}, "mean_basin_volumes_Å3": {"Ca": 13.5, "Rh": 17.9, "As": 24.5}}, "ground_state": {"method": "r²SCAN", "program": "our DFT code", "energy_above_hull_meV_per_atom": 70, "magnetic_order": "none"}, "notes_on_the_results": {"notes": ["The remaining notes are on the crystal's structure and ground state.", "Another structure of this formula, one from Alexandria in space group Pnma, lies 17 meV per atom below the crystal."]}, "run_times": {"this_property": ["Our DFT code, r²SCAN single point with Bader charges (8 atoms, 576 k-points): 35 s on 4 vCPUs (Intel Xeon)."]}}